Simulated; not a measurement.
{"formula": "C11H17ClPd", "space_group": "P-1", "property": "electric field gradients and quadrupole couplings", "method": {"name": "r²SCAN+rVV10", "program": "dft", "known_error": "In our tests on 74 crystals, 83 quadrupole couplings of various elements lay typically 10% from the measured ones, and within 25% four times in five, though small ones can be far off."}, "notes": ["The gradients are for atoms at rest. Vzz is the tensor's principal value of largest size. A coupling is the size of eQVzz/h, for the isotope's tabulated quadrupole moment Q (Stone, IAEA, INDC(NDS)-0833, 2021). A site's number counts its element's sites in the structure's order.", "Our tests had no ²H. Where water or a CH₃, NH₃ or NH₄ group turns, a measured coupling is an average, and can be far smaller.", "The remaining notes are on the crystal's structure and ground state.", "In a crystal of molecules, the gap in r²SCAN+rVV10 was typically 35 to 45% narrower than by G₀W₀ in our tests."], "caution": "Some of these results are doubtful; see the notes after them.", "values": {"sites": {"Pd": {"Vzz_1e21_V_per_m2": null}, "C1": {"Vzz_1e21_V_per_m2": 0.76, "asymmetry": 0.95}, "C2": {"Vzz_1e21_V_per_m2": 3.74, "asymmetry": 0.18}, "C3": {"Vzz_1e21_V_per_m2": 0.33, "asymmetry": 0.96}, "C4": {"Vzz_1e21_V_per_m2": 0.41, "asymmetry": 0.59}, "C5": {"Vzz_1e21_V_per_m2": 3.09, "asymmetry": 0.07}, "C6": {"Vzz_1e21_V_per_m2": -0.88, "asymmetry": 0.11}, "C7": {"Vzz_1e21_V_per_m2": 1.71, "asymmetry": 0.49}, "C8": {"Vzz_1e21_V_per_m2": 0.35, "asymmetry": 0.98}, "C9": {"Vzz_1e21_V_per_m2": -0.46, "asymmetry": 0.49}, "C10": {"Vzz_1e21_V_per_m2": -0.47, "asymmetry": 0.83}, "C11": {"Vzz_1e21_V_per_m2": -0.83, "asymmetry": 0.74}, "H1": {"Vzz_1e21_V_per_m2": 2.75, "asymmetry": 0.03, "isotope": "2H", "quadrupole_coupling_size_MHz": 0.19, "highest_NQR_line_MHz": 0.144}, "H2": {"Vzz_1e21_V_per_m2": 2.8, "asymmetry": 0.05, "isotope": "2H", "quadrupole_coupling_size_MHz": 0.194, "highest_NQR_line_MHz": 0.148}, "H3": {"Vzz_1e21_V_per_m2": 2.8, "asymmetry": 0.02, "isotope": "2H", "quadrupole_coupling_size_MHz": 0.193, "highest_NQR_line_MHz": 0.146}, "H4": {"Vzz_1e21_V_per_m2": 2.72, "asymmetry": 0.04, "isotope": "2H", "quadrupole_coupling_size_MHz": 0.188, "highest_NQR_line_MHz": 0.143}, "H5": {"Vzz_1e21_V_per_m2": 2.82, "asymmetry": 0.03, "isotope": "2H", "quadrupole_coupling_size_MHz": 0.195, "highest_NQR_line_MHz": 0.148}, "H6": {"Vzz_1e21_V_per_m2": 2.78, "asymmetry": 0.02, "isotope": "2H", "quadrupole_coupling_size_MHz": 0.192, "highest_NQR_line_MHz": 0.145}, "H7": {"Vzz_1e21_V_per_m2": 2.83, "asymmetry": 0.01, "isotope": "2H", "quadrupole_coupling_size_MHz": 0.196, "highest_NQR_line_MHz": 0.147}, "H8": {"Vzz_1e21_V_per_m2": 2.69, "asymmetry": 0.02, "isotope": "2H", "quadrupole_coupling_size_MHz": 0.186, "highest_NQR_line_MHz": 0.14}, "H9": {"Vzz_1e21_V_per_m2": 2.84, "asymmetry": 0.05, "isotope": "2H", "quadrupole_coupling_size_MHz": 0.196, "highest_NQR_line_MHz": 0.149}, "H10": {"Vzz_1e21_V_per_m2": 2.75, "asymmetry": 0.01, "isotope": "2H", "quadrupole_coupling_size_MHz": 0.19, "highest_NQR_line_MHz": 0.143}, "H11": {"Vzz_1e21_V_per_m2": 2.74, "asymmetry": 0.0, "isotope": "2H", "quadrupole_coupling_size_MHz": 0.19, "highest_NQR_line_MHz": 0.142}, "H12": {"Vzz_1e21_V_per_m2": 2.79, "asymmetry": 0.01, "isotope": "2H", "quadrupole_coupling_size_MHz": 0.193, "highest_NQR_line_MHz": 0.145}, "H13": {"Vzz_1e21_V_per_m2": 2.79, "asymmetry": 0.01, "isotope": "2H", "quadrupole_coupling_size_MHz": 0.193, "highest_NQR_line_MHz": 0.145}, "H14": {"Vzz_1e21_V_per_m2": 2.77, "asymmetry": 0.01, "isotope": "2H", "quadrupole_coupling_size_MHz": 0.191, "highest_NQR_line_MHz": 0.144}, "H15": {"Vzz_1e21_V_per_m2": 2.71, "asymmetry": 0.02, "isotope": "2H", "quadrupole_coupling_size_MHz": 0.187, "highest_NQR_line_MHz": 0.141}, "H16": {"Vzz_1e21_V_per_m2": 2.79, "asymmetry": 0.06, "isotope": "2H", "quadrupole_coupling_size_MHz": 0.193, "highest_NQR_line_MHz": 0.148}, "H17": {"Vzz_1e21_V_per_m2": 2.68, "asymmetry": 0.01, "isotope": "2H", "quadrupole_coupling_size_MHz": 0.185, "highest_NQR_line_MHz": 0.139}, "Cl": {"Vzz_1e21_V_per_m2": 8.04, "asymmetry": 0.99, "isotope": "35Cl", "quadrupole_coupling_size_MHz": 15.9, "highest_NQR_line_MHz": 9.15}}}, "structure": {"cell": {"a": 6.565, "b": 7.286, "c": 10.968, "alpha": 81.36, "beta": 73.94, "gamma": 89.95}, "sites": [["Pd", "2i", 0.1625, 0.055, 0.1019], ["C", "2i", 0.0413, 0.6412, 0.7438], ["C", "2i", 0.1643, 0.2626, 0.2249], ["C", "2i", 0.2176, 0.7299, 0.3827], ["C", "2i", 0.224, 0.1576, 0.3381], ["C", "2i", 0.3144, 0.3094, 0.106], ["C", "2i", 0.3387, 0.7247, 0.242], ["C", "2i", 0.3808, 0.9308, 0.1848], ["C", "2i", 0.386, 0.8566, 0.4062], ["C", "2i", 0.4015, 0.0247, 0.2996], ["C", "2i", 0.4131, 0.2548, 0.6317], ["C", "2i", 0.4473, 0.3488, 0.7431], ["H", "2i", 0.0338, 0.541, 0.6796], ["H", "2i", 0.0741, 0.5657, 0.8291], ["H", "2i", 0.0622, 0.79, 0.3945], ["H", "2i", 0.0818, 0.0797, 0.4015], ["H", "2i", 0.1736, 0.7396, 0.6928], ["H", "2i", 0.1979, 0.5933, 0.4429], ["H", "2i", 0.2661, 0.6432, 0.1888], ["H", "2i", 0.2653, 0.2572, 0.3945], ["H", "2i", 0.2776, 0.4132, 0.0341], ["H", "2i", 0.2687, 0.1649, 0.6618], ["H", "2i", 0.3182, 0.3144, 0.8312], ["H", "2i", 0.3524, 0.8958, 0.5019], ["H", "2i", 0.4008, 0.3584, 0.551], ["H", "2i", 0.4608, 0.5003, 0.7173], ["H", "2i", 0.4441, 0.9008, 0.7252], ["H", "2i", 0.4812, 0.2824, 0.0931], ["H", "2i", 0.4757, 0.048, 0.8966], ["Cl", "2i", 0.0942, 0.7906, 0.0121]], "relaxed_in": "r²SCAN+rVV10", "starting_structure": "a measured one from the Crystallography Open Database"}, "ground_state": {"method": "r²SCAN+rVV10", "program": "dft", "energy_above_hull_meV_per_atom": 97, "magnetic_order": "none"}, "notes_on_the_results": {"notes": ["In 10²¹ V/m², Vzz comes out as −5.35 (asymmetry 0.84) at Pd. That isn't given as a value, since it's what is left of large parts that cancel, on which our codes have disagreed.", "By Löwdin's projections, Cl's p orbital along the axis of Vzz holds 1.75 electrons, and the two across it 1.89 each on average. These counts move charge from anions to cations, so they compare only between sites with like neighbours, and to about 0.03 electron. In our tests an imbalance of under 0.2 electron followed the gradient poorly.", "Where the asymmetry is near 1, Vzz's sign and axis say little."]}, "run_times": {"this_property": ["r²SCAN+rVV10 single point with electric field gradients (60 atoms, 90 k-points): 30 s on 16 vCPUs (Intel Xeon).", "r²SCAN+rVV10 single point (60 atoms, 90 k-points): 43 s on 16 vCPUs (Intel Xeon).", "Together these used 19 vCPU-minutes."]}}